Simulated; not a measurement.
{"formula": "Rb2Cu2PuS4", "space_group": "C2/m", "property": "electric field gradients and quadrupole couplings", "method": {"name": "r²SCAN", "program": "dft", "known_error": "In our tests on 74 crystals, none a known magnet or with a U, 83 quadrupole couplings lay typically 10% from the measured ones, but small ones can be far off, and in four salts with nearly degenerate d orbitals Fe's Mössbauer splittings were mostly 1.6 to 3 times too large."}, "notes": ["The gradients are for atoms at rest. Vzz is the tensor's principal value of largest size. A coupling is the size of eQVzz/h, for the isotope's tabulated quadrupole moment Q (Stone, IAEA, INDC(NDS)-0833, 2021). A site's number counts its element's sites in the structure's order.", "Spin–orbit coupling is left out, which can move the gradients at and beside Pu. In our tests it moved some heavy elements' by next to nothing, and Bi's in Bi₂Se₃ by over half.", "The remaining notes are on the crystal's structure and ground state.", "A partly filled 5f shell has several states in r²SCAN, and a calculation can end in one that is up to 0.1 eV per atom above the lowest, with another gap and another ranking of the magnetic orders.", "r²SCAN puts the filled 5f levels of plutonium too high and the empty ones too low, so the real gap may be much wider than r²SCAN's.", "The ground state's band edges weren't searched for again with spin–orbit coupling, so its gap with that may be too wide. The ground state's two gaps alone don't show whether spin–orbit coupling has inverted the bands.", "With spin–orbit coupling a gap in r²SCAN is usually too narrow, unless the bands are inverted, so it needn't be nearer the real one than the gap without.", "r²SCAN can choose the wrong magnetic order, or give one to a crystal that really has none."], "caution": "The crystal's structure or ground state is in some doubt; see the notes after the results.", "values": {"sites": {"Rb": {"Vzz_1e21_V_per_m2": -3.84, "asymmetry": 0.08, "isotope": "87Rb", "quadrupole_coupling_size_MHz": 12.4, "highest_NQR_line_MHz": 6.2}, "Cu": {"Vzz_1e21_V_per_m2": -1.05, "asymmetry": 0.6, "Vzz_axis": "along b", "isotope": "63Cu", "quadrupole_coupling_size_MHz": 5.58, "highest_NQR_line_MHz": 2.95}, "Pu": {"Vzz_1e21_V_per_m2": null}, "S1": {"Vzz_1e21_V_per_m2": -4.27, "asymmetry": 0.36, "isotope": "33S", "quadrupole_coupling_size_MHz": 7.17, "highest_NQR_line_MHz": 3.66}, "S2": {"Vzz_1e21_V_per_m2": 3.41, "asymmetry": 0.44, "isotope": "33S", "quadrupole_coupling_size_MHz": 5.71, "highest_NQR_line_MHz": 2.95}}}, "structure": {"cell": {"a": 14.458, "b": 3.993, "c": 7.775, "beta": 109.19}, "sites": [["Rb", "4i", 0.1368, 0, 0.5611], ["Cu", "4i", 0.3199, 0, 0.0171], ["Pu", "2a", 0, 0, 0], ["S", "4i", 0.1974, 0, 0.1598], ["S", "4i", 0.4774, 0, 0.2231]], "relaxed_in": "r²SCAN", "starting_structure": "a calculated one from the Alexandria database"}, "ground_state": {"method": "r²SCAN", "program": "dft", "energy_above_hull_meV_per_atom": 0, "magnetic_order": "antiferromagnetic", "kind_of_order_is_decided_in_this_method": false}, "notes_on_the_results": {"notes": ["In 10²¹ V/m², Vzz comes out as +16.1 (asymmetry 0.78) at Pu. That isn't given as a value, since the f shell may be partly filled, and this calculation can't be relied on for which of its orbitals are filled.", "By Löwdin's projections, Cu's d orbitals hold 9.76 electrons, and dxy + dx²−y² − (dxz + dyz)/2 − dz² is −0.02, with z along the axis of Vzz. These counts move charge from anions to cations, so they compare only between sites with like neighbours, and to about 0.03 electron. A positive imbalance makes Vzz more positive, but uneven p orbitals, which aren't counted, often outweigh it.", "The gradients are those of the magnetic state, whose order, uneven filling of the orbitals or slight distortion can give a site a gradient or an asymmetry that the structure's symmetry forbids. Where it makes a site's atoms differ, the largest is given. Vzz runs from −1.05 to −0.97 at Cu. An NQR line leaves out the hyperfine field of that order, which would split it.", "The remaining notes are on the crystal's structure and ground state.", "The ground state's moments on plutonium are the spins alone, without the orbital moments that spin–orbit coupling brings. The real moments on plutonium, and their order, may be quite different, or they may vanish.", "The magnetic order is undecided, since the lowest states are too close to rank with confidence.", "The gap depends on the order: in r²SCAN and on the same k-points, another state, with a net moment of 4.0 μB per formula unit, has a gap that is 0.11 eV narrower."]}, "run_times": {"this_property": ["r²SCAN single point with electric field gradients (36 atoms, 72 k-points, spin-polarised): 4.7 min on 16 vCPUs (Intel Xeon).", "r²SCAN single point (36 atoms, 72 k-points, spin-polarised): 8.6 min on 16 vCPUs (Intel Xeon).", "Together these used 3.6 vCPU-hours."]}}